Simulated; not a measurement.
{"formula": "La2CuAsS5", "space_group": "Cmc2_1", "property": "band gap under pressure", "method": {"name": "r²SCAN, from cells of slightly less and more volume with the shape and atoms relaxed, at 0 K", "program": "dft", "known_error": "In our tests of r²SCAN on nine mostly stiff crystals without moments, the gap's dE/d ln V was on average 1.0 eV from the measured one and its dE/dP 7 meV per GPa, though a soft crystal's error per GPa can be many times that."}, "notes": ["The remaining notes are on the crystal's structure and ground state.", "r²SCAN puts Cu's and Ag's filled d levels too high, so such a compound's gap is typically 0.6 to 1.1 eV too narrow, and can close."], "values": {"gap_slope_with_pressure_meV_per_GPa": -19.1, "gap_slope_with_log_volume_eV": 1.22, "least_direct_gap_slope_with_log_volume_eV": 2.29, "hydrostatic_bulk_modulus_GPa": 63.9}, "structure": {"cell": {"a": 4.062, "b": 17.313, "c": 11.367}, "sites": [["La", "4a", 0, 0.1175, 0], ["La", "4a", 0, 0.1215, 0.3764], ["Cu", "4a", 0, 0.2455, 0.5748], ["As", "4a", 0, 0.4098, 0.2099], ["S", "4a", 0, 0.0355, 0.6229], ["S", "4a", 0, 0.3014, 0.3625], ["S", "4a", 0, 0.3091, 0.0368], ["S", "4a", 0, 0.3538, 0.6854], ["S", "4a", 0, 0.4919, 0.3892]], "relaxed_in": "r²SCAN", "starting_structure": "a calculated one from the Alexandria database"}, "ground_state": {"method": "r²SCAN", "program": "dft", "energy_above_hull_meV_per_atom": 109, "band_gap_eV": 0.82, "magnetic_order": "none"}, "notes_on_the_results": {"notes": ["With 2% less and more volume (steps of 0.02 in ln V), and the shape and atoms relaxed, the pressure changes by +1.31 and −1.24 GPa, which is a bulk modulus of 63.9 GPa. Each 1% of volume changes a by 0.11%, b by 0.50% and c by 0.38%.", "The r²SCAN gap changes by −24 meV when squeezed and by +25 meV when stretched, so dE/d ln V is 1.22 eV and dE/dP is −19.1 meV per GPa.", "The least direct gap changes by −47 meV when squeezed and by +44 meV when stretched, so its dE/d ln V is 2.29 eV and its dE/dP is −35.9 meV per GPa."]}, "run_times": {"this_property": ["r²SCAN relaxation in a fixed cell, 6 runs (18 atoms, 120 k-points): from 25 s to 79 s (both of those: 6 steps) on 16 vCPUs, summing to 5.5 min.", "r²SCAN single point with band energies, 3 runs (18 atoms, 81 k-points, bands at 57 k-points): 27 to 31 s each on 16 vCPUs (Intel Xeon), summing to 86 s.", "Together these used 1.8 vCPU-hours."]}}